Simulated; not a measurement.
{"formula": "Fe2Co", "space_group": "Cmcm", "property": "relaxed structure and formation energy", "method": {"name": "r²SCAN", "program": "dft", "known_error": "On magnetic metals in our tests, it missed measured formation enthalpies by 0.08 eV per atom and volumes by 2% on average. Its competing phases and elements may have used any of our builds. Put on one zero, their energies agreed within 0.13 meV per atom in nine of ten, but about one magnetic run in fifty ended in another state."}, "notes": ["A learned potential took the relaxation's first steps, and DFT finished it. No distortion of lower symmetry was looked for, except any that an order of spins or orbitals brings, so the crystal may be unstable against one.", "The hull is built from a list of measured and predicted phases of these elements, in the same method. Most of those were relaxed by a learned potential and then loosely by DFT, which in a few left the potential's cell as it was.", "In our tests the cohesive energies of 22 transition metals missed by 0.4 eV per atom on average, and a compound carries its elements' errors in proportion.", "The states at the Fermi level are averaged over about 0.1 eV.", "A label such as Fe1 counts that element's sites, in the structure's order.", "The formation energy is relative to ferromagnetic bcc Fe and ferromagnetic fcc Co (lower in r²SCAN than its usual form).", "r²SCAN puts the magnetic metals Cr, Fe and Co too low in energy beside many of their compounds, so one that has been made can seem unstable, most of all where that element is among its competing phases. In our tests, the formation energies of CoSb, Co₂P, Zr₂Co, HfCo₂, FeGe, FeSi and Cr₃Si lay about 0.1 to 0.2 eV per atom above measured ones, but those of Pt's alloys with Cr or Fe (CrPt₃, FePt, FePt₃ and Fe₃Pt) lay about as far below.", "r²SCAN can give a metal moments that are too large, or that the real one lacks, and can choose the wrong order."], "caution": "Some of these results are doubtful; see the notes after them.", "structure": {"cell": {"a": 2.832, "b": 12.143, "c": 4.01}, "sites": [["Fe", "4c", 0, 0.0824, 0.25], ["Fe", "4c", 0, 0.753, 0.25], ["Co", "4c", 0, 0.4173, 0.25]], "relaxed_in": "r²SCAN", "before_relaxation": {"source": "a calculated one from the Alexandria database", "space_group": "Cmcm", "cell": {"a": 2.863, "b": 12.082, "c": 4.022}, "sites": [["Fe", "4c", 0, 0.083, 0.25], ["Fe", "4c", 0, 0.7513, 0.25], ["Co", "4c", 0, 0.4174, 0.25]]}}, "values": {"formation_energy_eV_per_atom": -0.165, "energy_above_hull_meV_per_atom": 0, "cohesive_energy_eV_per_atom": 4.85, "band_gap_eV": 0.0, "states_at_fermi_level_per_eV_per_atom": 0.35, "unenhanced_sommerfeld_coefficient_mJ_per_K2_per_mol_of_atoms": 0.82, "density_g_per_cm3": 8.22, "volume_Å3_per_atom": 11.49, "magnetic_order": "ferromagnetic", "kind_of_order_is_decided_in_this_method": true, "net_moment_μB_per_formula_unit": 7.38, "dimensions_of_bonding": 3, "is_polar": false, "nearest_neighbours_Å": {"Fe–Co": 2.45}, "neighbours": {"Fe1": "6 Co at 2.45 Å and 8 Fe (2 at 2.51 and 6 at 2.83 Å)", "Fe2": "4 Co (2 at 2.45 and 2 at 2.88 Å) and 10 Fe (4 at 2.46, 2 at 2.51 and 4 at 2.83 Å)", "Co": "10 Fe (8 at 2.45 and 2 at 2.88 Å) and 4 Co (2 at 2.83 and 2 at 2.84 Å)"}, "lowest_mixture_of_other_formulas": [{"formula": "Fe5Co3", "space_group": "Im-3m", "share_of_atoms": 0.533, "formation_energy_eV_per_atom": -0.182, "structure_is_from": "the Materials Project"}, {"formula": "Fe5Co2", "space_group": "R-3m", "share_of_atoms": 0.467, "formation_energy_eV_per_atom": -0.146, "structure_is_from": "Alexandria"}], "energy_above_that_mixture_meV_per_atom": 0}, "notes_on_the_results": {"notes": ["Another structure of this formula, one from Alexandria in space group Cmmm, lies 2 meV per atom above the crystal, which counts as a tie, and has nearly the same volume."]}, "run_times": {"relaxation_and_ground_state": ["The learned potential PET-OMat, first guess at the structure, which DFT may not use (6 atoms): 11 s on 4 vCPUs (Intel Xeon).", "r²SCAN single point, 14 runs (6 atoms): from 9 s (120 k-points, spin-polarised) to 33 s (750 k-points, spin-polarised, light settings) on 4 vCPUs, summing to 4.7 min.", "r²SCAN single point, 25 runs (12 atoms, spin-polarised): from 8 s to 36 s (both of those: 432 k-points, light settings) on 16 vCPUs (AMD EPYC), summing to 5.7 min.", "r²SCAN relaxation, 5 runs (spin-polarised): from 13 s (6 atoms, 560 k-points, 6 steps) to 24 s (12 atoms, 624 k-points, 4 steps) on 16 vCPUs (AMD EPYC), summing to 86 s.", "r²SCAN single point with band energies (6 atoms, 1,296 k-points, bands at 491 k-points, spin-polarised): 15 s on 16 vCPUs (AMD EPYC).", "Together these used 2.3 vCPU-hours."]}}